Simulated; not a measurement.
{"formula": "Co10GeB3", "space_group": "Fm-3m", "property": "phonon spectrum", "method": {"name": "harmonic phonons by finite displacements in r²SCAN", "program": "Our DFT code for the forces and phonopy 4.13 for the interpolation, with our own scripts for the force constants and sums", "known_error": "In our tests of r²SCAN, 11 of 136 crystals with a measured structure had an imaginary mode, and in 7 crystals whose lowest mode was at 20i to 73i cm⁻¹, VASP's lay within 9 cm⁻¹ of it."}, "notes": ["The force constants are from frozen waves at 3 distinct wavevectors, on a superlattice that is at least 14 Å across.", "The electrons are smeared by 0.15 eV, which weakens any anomaly that comes from the Fermi surface.", "The zone's boundary is listed only where a wave doubles the cell.", "The k-points can move a metal's low modes far: in our tests a denser mesh raised one by half in one metal, and made a large imaginary one real in another.", "The dispersion's lines are in the reciprocal axes of the conventional cell, and run from Γ up to the wave that doubles the primitive cell. A point with * is interpolated, which is least sure for the lowest branches, and can make a real mode imaginary. A mode with * that lies below the lowest calculated one may be the interpolation's own error.", "A negative frequency is an imaginary one.", "The remaining notes are on the crystal's structure and ground state.", "r²SCAN puts the magnetic metals Cr, Fe and Co too low in energy beside many of their compounds, so one that has been made can seem unstable, most of all where that element is among its competing phases.", "r²SCAN can give a metal moments that are too large, or that the real one lacks, and can choose the wrong order."], "caution": "Some of these results are doubtful; see the notes after them.", "structure": {"cell": {"a": 10.333}, "sites": [["Co", "32f", 0.3803, 0.3803, 0.3803], ["Co", "48h", 0, 0.1675, 0.1675], ["Ge", "8c", 0.25, 0.25, 0.25], ["B", "24e", 0.2796, 0, 0]], "relaxed_in": "r²SCAN", "starting_structure": "a calculated one from the Alexandria database"}, "values": {"has_imaginary_modes": true, "most_imaginary_frequency_cm-1": -191, "most_imaginary_at": "L", "highest_frequency_cm-1": 603, "optical_frequencies_at_gamma_cm-1": [-55, -55, -55, 89, 89, 89, 118, 118, 118, 126, 126, 126, 128, 128, 131, 131, 131, 168, 168, 183, 183, 183, 186, 186, 186, 196, 196, 196, 209, 213, 222, 222, 222, 224, 224, 224, 224, 224, 225, 231, 231, 232, 232, 232, 244, 258, 258, 258, 270, 270, 270, 278, 278, 278, 290, 290, 290, 292, 309, 309, 309, 320, 320, 406, 406, 406, 509, 522, 522, 535, 535, 535, 572, 572, 572, 592, 592, 592, 594, 594, 594], "frequencies_at_zone_boundary_cm-1": {"L": [-191, 56, 56, 71, 71, 89, 89, 115, 115, 118, 123, 124, 124, 128, 130, 138, 145, 145, 154, 154, 159, 159, 162, 178, 178, 188, 188, 193, 194, 194, 199, 200, 206, 206, 209, 215, 215, 219, 221, 221, 221, 227, 232, 232, 236, 236, 238, 242, 244, 248, 258, 258, 270, 270, 280, 280, 286, 288, 290, 290, 291, 305, 308, 308, 315, 315, 390, 472, 472, 507, 516, 519, 519, 552, 552, 566, 566, 566, 575, 575, 583, 597, 597, 603], "X": [-179, 49, 49, 84, 86, 93, 93, 103, 103, 109, 110, 110, 124, 124, 139, 149, 152, 156, 159, 159, 167, 167, 174, 179, 182, 187, 187, 194, 199, 199, 199, 200, 202, 202, 202, 207, 214, 215, 215, 223, 225, 228, 228, 232, 234, 236, 238, 240, 240, 254, 261, 261, 263, 263, 283, 283, 285, 287, 290, 290, 292, 292, 302, 302, 303, 327, 392, 496, 496, 499, 516, 521, 532, 548, 548, 548, 555, 555, 583, 583, 588, 596, 597, 597]}, "dispersion_cm-1": {"(ζ, 0, 0)": {"ζ = 0": [-55, -55, -55, 0, 0, 0, 89, 89, 89, 118, 118, 118, 126, 126, 126, 128, 128, 131, 131, 131, 168, 168, 183, 183, 183, 186, 186, 186, 196, 196, 196, 209, 213, 222, 222, 222, 224, 224, 224, 224, 224, 225, 231, 231, 232, 232, 232, 244, 258, 258, 258, 270, 270, 270, 278, 278, 278, 290, 290, 290, 293, 309, 309, 309, 320, 320, 406, 406, 406, 509, 522, 522, 535, 535, 535, 572, 572, 572, 592, 592, 592, 594, 594, 594], "ζ = 1/2*": [-120, -11, -11, 57, 57, 87, 96, 100, 113, 113, 121, 122, 122, 126, 126, 130, 137, 137, 139, 145, 169, 169, 170, 172, 180, 181, 181, 184, 199, 201, 205, 205, 207, 212, 213, 213, 217, 218, 218, 224, 225, 228, 230, 230, 232, 236, 238, 242, 257, 258, 258, 260, 269, 269, 280, 280, 282, 288, 290, 290, 295, 302, 306, 306, 307, 324, 400, 449, 449, 498, 517, 521, 534, 538, 538, 565, 574, 574, 584, 584, 590, 595, 596, 596], "ζ = 1": [-179, 49, 49, 84, 86, 93, 93, 103, 103, 109, 110, 110, 124, 124, 139, 149, 152, 156, 159, 159, 167, 167, 174, 179, 182, 187, 187, 194, 199, 199, 199, 200, 202, 202, 202, 207, 214, 215, 215, 223, 225, 228, 228, 232, 234, 236, 238, 240, 240, 254, 261, 261, 263, 263, 283, 283, 285, 287, 290, 290, 292, 292, 302, 302, 303, 327, 392, 496, 496, 499, 516, 521, 532, 548, 548, 548, 555, 555, 583, 583, 588, 596, 597, 597]}, "(ζ, ζ, 0)": {"ζ = 0": [-55, -55, -55, 0, 0, 0, 89, 89, 89, 118, 118, 118, 126, 126, 126, 128, 128, 131, 131, 131, 168, 168, 183, 183, 183, 186, 186, 186, 196, 196, 196, 209, 213, 222, 222, 222, 224, 224, 224, 224, 224, 225, 231, 231, 232, 232, 232, 244, 258, 258, 258, 270, 270, 270, 278, 278, 278, 290, 290, 290, 293, 309, 309, 309, 320, 320, 406, 406, 406, 509, 522, 522, 535, 535, 535, 572, 572, 572, 592, 592, 592, 594, 594, 594], "ζ = 1/2*": [-178, 43, 45, 77, 92, 96, 98, 104, 112, 114, 117, 118, 120, 127, 129, 136, 137, 144, 148, 149, 169, 170, 171, 177, 177, 182, 188, 192, 195, 195, 196, 207, 208, 208, 210, 211, 213, 214, 217, 224, 226, 227, 230, 232, 236, 238, 238, 241, 247, 252, 254, 260, 266, 268, 279, 282, 284, 289, 290, 291, 291, 302, 304, 307, 316, 317, 391, 469, 477, 501, 518, 523, 527, 536, 548, 566, 569, 571, 578, 579, 579, 596, 600, 600], "ζ = 2/3*": [-193, 53, 66, 90, 90, 93, 96, 98, 108, 110, 113, 114, 119, 125, 138, 147, 147, 148, 151, 152, 169, 172, 173, 179, 180, 182, 188, 192, 197, 197, 200, 202, 203, 209, 209, 211, 212, 212, 216, 226, 226, 227, 230, 231, 235, 237, 238, 239, 239, 247, 254, 260, 263, 267, 281, 283, 284, 288, 290, 291, 292, 298, 304, 305, 311, 321, 389, 483, 497, 501, 518, 527, 527, 531, 553, 564, 565, 566, 575, 575, 576, 597, 601, 601], "ζ = 1": [-179, 49, 49, 84, 86, 93, 93, 103, 103, 109, 110, 110, 124, 124, 139, 149, 152, 156, 159, 159, 167, 167, 174, 179, 182, 187, 187, 194, 199, 199, 199, 200, 202, 202, 202, 207, 214, 215, 215, 223, 225, 228, 228, 232, 234, 236, 238, 240, 240, 254, 261, 261, 263, 263, 283, 283, 285, 287, 290, 290, 292, 292, 302, 302, 303, 327, 392, 496, 496, 499, 516, 521, 532, 548, 548, 548, 555, 555, 583, 583, 588, 596, 597, 597]}, "(ζ, ζ, ζ)": {"ζ = 0": [-55, -55, -55, 0, 0, 0, 89, 89, 89, 118, 118, 118, 126, 126, 126, 128, 128, 131, 131, 131, 168, 168, 183, 183, 183, 186, 186, 186, 196, 196, 196, 209, 213, 222, 222, 222, 224, 224, 224, 224, 224, 225, 231, 231, 232, 232, 232, 244, 258, 258, 258, 270, 270, 270, 278, 278, 278, 290, 290, 290, 293, 309, 309, 309, 320, 320, 406, 406, 406, 509, 522, 522, 535, 535, 535, 572, 572, 572, 592, 592, 592, 594, 594, 594], "ζ = 1/4*": [-128, 33, 33, 55, 55, 86, 106, 106, 111, 111, 119, 120, 121, 121, 121, 128, 128, 131, 140, 140, 166, 172, 172, 175, 175, 181, 184, 184, 194, 202, 202, 209, 209, 209, 216, 218, 218, 220, 222, 225, 225, 226, 230, 230, 235, 235, 235, 243, 253, 258, 258, 262, 270, 270, 279, 279, 282, 289, 290, 290, 294, 303, 309, 309, 317, 317, 398, 439, 439, 501, 520, 520, 531, 540, 540, 570, 572, 572, 585, 585, 587, 595, 595, 599], "ζ = 1/2": [-191, 56, 56, 71, 71, 89, 89, 115, 115, 118, 123, 124, 124, 128, 130, 138, 145, 145, 154, 154, 159, 159, 162, 178, 178, 188, 188, 193, 194, 194, 199, 200, 206, 206, 209, 215, 215, 219, 221, 221, 221, 227, 232, 232, 236, 236, 238, 242, 244, 248, 258, 258, 270, 270, 280, 280, 286, 288, 290, 290, 291, 305, 308, 308, 315, 315, 390, 472, 472, 507, 516, 519, 519, 552, 552, 566, 566, 566, 575, 575, 583, 597, 597, 603]}}, "density_of_states": {"bin_width_cm-1": 40, "percent_of_modes": [1, 3, 9, 10, 13, 20, 9, 13, 1, 1, 0, 1, 4, 5, 9, 1], "percent_imaginary": 1.3}, "mean_frequency_cm-1": null, "zero_point_energy_meV_per_atom": null, "vibrational_entropy_J_per_K_mol_atoms": null, "isochoric_heat_capacity_J_per_K_mol_atoms": null}, "ground_state": {"method": "r²SCAN", "program": "our DFT code", "energy_above_hull_meV_per_atom": 61, "magnetic_order": "ferromagnetic"}, "notes_on_the_results": {"notes": ["The imaginary modes weren't calculated again with more k-points, although too few can make one where the bands are steep.", "There are imaginary modes at 3 of the 3 wavevectors that were calculated. The lowest calculated mode is 191i cm⁻¹ at L. It has 53% of its kinetic energy on Co, 29% on B and 18% on Ge. B moves furthest. So in r²SCAN the crystal would distort at 0 K, but that functional can invent such a mode in a magnetic metal. In our test it gave a stable ferromagnet (hcp Co) a mode of about 250i cm⁻¹ in two codes, where PBEsol has a real one at 266 cm⁻¹.", "The sums over the modes don't count as values, since they need every mode to be real. With every imaginary mode, which is 1.3% of all, taken as a real one of the same size, the sums over the zone give a mean frequency of 272 cm⁻¹, a zero-point energy of 50.7 meV per atom, and at 298 K an entropy of 24.3 and a heat capacity of 21.1 J/(K·mol of atoms). The lowest gap in the spectrum runs from 270 to 278 cm⁻¹.", "The forces are those of its calculated ferromagnetic order at 0 K."]}, "run_times": {"this_property": ["Our DFT code, r²SCAN single point, 7 runs (28 atoms, 8×8×8 k-mesh, spin-polarised): 51 s to 20 min each on 16 vCPUs (Intel Xeon), summing to 83 min.", "Our DFT code, r²SCAN single point, 18 runs (56 atoms, 256 k-points, spin-polarised): 15 to 35 min each on 32 vCPUs (Intel Xeon), summing to 7.6 h.", "phonopy, phonon spectrum and thermal properties from given force constants (28 atoms): 3 s on 4 vCPUs (AMD EPYC).", "phonopy, phonon density of states from given force constants (28 atoms): 3 s on 4 vCPUs (AMD EPYC).", "phonopy, phonon dispersion from given force constants (28 atoms): 2 s on 4 vCPUs (AMD EPYC).", "Together these used 264 vCPU-hours."]}}